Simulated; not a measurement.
{"formula": "Ti4CoZn3", "space_group": "P4/mmm", "property": "magnetic ground state among collinear orders", "method": {"name": "r²SCAN", "program": "dft", "known_error": "On metals of V to Ni other than oxides and halides in our tests, it told rightly whether a magnet has a net moment or is an antiferromagnet in 82 of 96, made strong magnets' net moments 14% too large on average, and gave moments to 13 of 22 that have no magnetic order. Its competing phases and elements may have used any of our builds. Put on one zero, their energies agreed within 0.13 meV per atom in nine of ten, but about one magnetic run in fifty ended in another state."}, "notes": ["The moments are spins alone, and a site's is that within a sphere whose radius is about 0.4 of its atom's shortest bond.", "A label such as Ti1 counts that element's sites, in the structure's order.", "r²SCAN puts the magnetic metals Cr, Fe and Co too low in energy beside many of their compounds, so one that has been made can seem unstable, most of all where that element is among its competing phases.", "Plain r²SCAN's moments in the antiferromagnetic metals that we tested were about right where the measured ones are large, but 1 to 2 μB too high where those are about 2 μB or less. Plain r²SCAN also gives moments, small or large, to many metals that have no magnetic order."], "caution": "Some of these results are doubtful; see the notes after them.", "structure": {"cell": {"a": 3.014, "c": 13.155}, "sites": [["Ti", "2g", 0, 0, 0.1111], ["Ti", "2g", 0, 0, 0.3686], ["Co", "1c", 0.5, 0.5, 0], ["Zn", "1d", 0.5, 0.5, 0.5], ["Zn", "2h", 0.5, 0.5, 0.2382]], "relaxed_in": "r²SCAN", "starting_structure": "a calculated one from the Alexandria database"}, "values": {"magnetic_order": "antiferromagnetic", "kind_of_order_is_decided_in_this_method": true, "net_moment_μB_per_formula_unit": 0.0, "site_moments_μB": {"Ti1": [0.38, -0.38], "Ti2": [0.73, -0.73], "Co": [1.47, -1.47]}, "list_of_orders": [{"order": "the ground state's order (spins opposed in none of the Ti2–Ti2 pairs at 2.99 Å, all at 3.52 Å and all of the Co–Ti2 pairs at 5.36 Å)", "energy_meV_per_magnetic_atom": -28}, {"order": "spins opposed in none of the Ti2–Ti2 pairs at 2.99 Å, none at 3.52 Å and all of the Co–Ti2 pairs at 5.36 Å", "energy_meV_per_magnetic_atom": 0}, {"order": "spins opposed in none of the Ti2–Ti2 pairs at 2.99 Å, all at 3.52 Å and half of the Co–Ti2 pairs at 5.36 Å", "energy_meV_per_magnetic_atom": 16.5}]}, "ground_state": {"method": "r²SCAN", "program": "dft", "energy_above_hull_meV_per_atom": 29}, "notes_on_the_results": {"notes": ["By their coarse meshes of k-points, the list's energies can be several meV off.", "Spins are parallel out to 12.79 Å, and opposed in all of the Co–Co pairs at 13.15 Å and in none at 13.48 Å. The spins form alternating (001) layers, 13.2 Å apart.", "This is the lowest state found from 11 collinear starts. The list's distances and energies, per Co, are from rougher runs with fewer k-points, on the structure relaxed from parallel spins. With the two compared states relaxed and with the full k-points, this state lies 35 meV per Co below the state that parallel spins led to. Some spins of a parallel start turned over by themselves, so there is no relaxed parallel state to compare with. The list leaves out further states, from +25 up."]}}